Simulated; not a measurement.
{"subject": "A step of wet etching: the Si–Si bond of Si(OH)₃–SiH₂OH, attacked in water by H₂O₂, as an oxidant, with 3 further water molecules", "context": "The cluster is a free molecule that stands for one site of silicon, with no lattice to hold it. The etchant is met in peroxide baths. Clusters and etchants are crossed systematically, so this needn't be a workable etch, and one step's rate isn't a film's etch rate.", "cluster_smiles": "O[Si:1](O)(O)[SiH2:2]O", "etchant_smiles": "[OH:3][OH:4]", "numbered_atoms": "1 is the centre, 2 leaves it, and 3 or an atom like it attacks, and parts from 4. Protons on N, O, S and halogens are free to move, so the names are of the starting forms.", "total_charge": 0, "method": {"search": "A learned potential (OrbMol-v2), with a correction for the solvent that we fitted to DFT, searched at random for the complexes, intermediates and saddles, with protons passing directly or by way of the other molecules. It kept only paths on which the named etchant breaks the named bond, though a water may bind the centre too, and which leave the cluster's other bonds whole. So an attack by another of the molecules, on another bond or on a capping group may be faster. Most of that search ran on a quicker network that we taught to copy the potential, which then refined the lowest. All structures are closed shells, so no path by way of radicals, or of the solid's own electrons and holes, was searched.", "structures_and_vibrations": "B3LYP-D4 in PySCF, in a C-PCM continuum of water with SMD's radii (but at least 2 Å for metals), then converged the lowest candidates, followed each saddle downhill to both its ends by relaxations in short steps, and gave the vibrations, by differences of its forces. Its basis is def2-SVP on H to F, and def2-TZVP on heavier atoms without the main groups' f functions, with diffuse functions on N, chalcogens and halogens. Every structure, vibration and energy here is from DFT or beyond. ", "energies": "Final energies are single points by PySCF, in the def2-TZVPD basis with density fitting, in SMD's continuum of water at 25 °C, with SMD18's radii for Br and I and at least 2 Å for each metal. Elements past Kr have def2's scalar-relativistic core potentials, and there is no other relativity, no spin–orbit coupling and no counterpoise correction. The second continuum is C-PCM, with 1.2 times the van der Waals radii (1.32 Å for H, and at least 2.4 Å for metals) and no surface tensions. The values in a vacuum are on the same structures. There most ions with two or more negative charges don't bind their last electrons, which only the basis holds in. CCSD(T) is a composite estimate of its basis limit in a vacuum, with ωB97M-V's solvation energy added: Hartree–Fock in quadruple zeta, MP2's correlation extrapolated from triple and quadruple zeta (both by PySCF), and Psi4's DLPNO-CCSD(T) less its local MP2 in triple zeta, with its normal cut-offs, but for a tight one on pairs and looser ones on triples. The bases are jun-cc-pV(n+d)Z for H, B to F and Al to Cl, cc-pwCVnZ for the d block, and aug-cc-pwCVnZ less its highest diffuse shell for the heavier p block, with core potentials from Cu on. The d block's outer cores and the heavier p block's d shells are correlated, and other cores are frozen. On 14 small reactions of ours, the local approximation was 0.014 eV (0.6% of their mean size) from canonical CCSD(T) on average, and at most 0.04 eV (3%), and bound every complex a little too weakly.", "charges_and_bond_orders": "Charges, Wiberg's bond orders (both in intrinsic atomic orbitals) and frontier levels are ωB97M-V's in SMD. Atoms are numbered by their lines in that point's own structure, and angles are in degrees.", "free_energies": "A free energy adds to each method's energy the zero-point and thermal terms of a rigid rotor and harmonic oscillator, with Grimme's free-rotor entropy for soft modes, at 1 mol/L. Each state is the lowest arrangement that was found for it, with no symmetry number or entropy of conformers, so values are for one bond. Changes of conformer and of hydrogen bonds, the moves of protons away from an intermediate's centre or within the reactants' and products' complexes, and a metal's uptake of water are all taken to be fast.", "barriers_and_rates": "The barrier is the largest rise in free energy along the path, from the separate reactants, their complex, or any intermediate that is reached before that rise's top. B3LYP-D4, with estimated thermal terms, judges which minima off the path are so reached. But where such a minimum seemed deep enough to raise the barrier, and its way in lay within about 30 kJ/mol of that top, ωB97M-V at 25 °C settles it for all methods. Every method's barrier is along the path that is lowest by ωB97M-V, which needn't be its own lowest. Rates are Eyring's, with no tunnelling or recrossing. The continuum is that of pure water at 25 °C at every temperature, which is a rough stand-in for a hot or concentrated bath, and its own entropy is counted in the energy. Bringing molecules together costs a gas's entropy here, so a barrier from the separate reactants probably grows too fast with temperature, by roughly 15 kJ/mol in 100 K, and these rates give no reliable activation energy."}, "known_errors": "These calculations missed their check against measurements, in every method. On 31 measured rates of molecules in water, ωB97M-V's barriers are 13 kJ/mol (17%) off on average, which is over a hundredfold in rate. It orders 49 of 53 clearly different pairs of molecules' rates rightly, but its differences are about as far off as the measured ones are large. Against 19 etch rates of Si, Ge and their compounds, each taken as one site's barrier, it's 27 kJ/mol (30%) off, and orders only 16 of 21 clear pairs rightly, so it doesn't predict selectivities. Its 22 activation energies are 30 kJ/mol (51%) too low on average. No molecule tested an oxidation, fluoride's attack on Si, or any bond of Si or Ge but Si–O, and nothing tested HfO₂, ZrO₂, a low-k film or any III–V compound but AlN. For Si–Si and Si–H bonds, ωB97M-V's barriers are 4 kJ/mol (5%) off on average against five etch rates of silicon, in baths with no oxidant. In our oxidations by peroxides, ωB97M-V is on average 14 kJ/mol (about 12% of the barrier) above CCSD(T) at 100 highest saddles whose O–O is over 1.7 Å, by up to 49, but on average level with it at 292 shorter ones. So a barrier with a long O–O is probably too high, and its choice between two mechanisms with unlike O–O lengths is unreliable. The products' complex is the lowest oxidised form that was found, which may lie further steps beyond the last saddle. In our own tests, three new searches in place of the one, with an earlier and less thorough way of following them up, moved 102 barriers by 4 kJ/mol (6%) on average, 13 of them by over 10, and by at most 26. Converging and vibrating the structures again in a triple-zeta basis on every atom moved 21 smaller cases' barriers by 1.2 kJ/mol (1.4%) on average, and by at most 4. The forces leave out the grid's response. Adding it, on a finer grid, moved 34 structures' free energies by 0.3 kJ/mol on average (0.4% of a typical barrier), and by at most 3.", "separate_reactants": {"about": "The zero of every level is the cluster alone at 1 mol/L, and the etchant together with its waters at 1 mol/L, each in the continuum.", "cluster": {"centre": "Si3", "centre's_charge": 1.54, "centre's_neighbours": [{"atoms": "Si3–Si2", "group": "SiH₂(O), which leaves", "length_ang": 2.342, "bond_order": 0.88, "charge": 0.78}, {"atoms": "Si3–O4", "group": "OH", "length_ang": 1.648, "bond_order": 0.74, "charge": -0.91, "hydrogen_bonds_accepted": 0, "angle_from_the_leaving_atom": 114}, {"atoms": "Si3–O5", "group": "OH", "length_ang": 1.648, "bond_order": 0.74, "charge": -0.91, "hydrogen_bonds_accepted": 0, "angle_from_the_leaving_atom": 113}, {"atoms": "Si3–O6", "group": "OH", "length_ang": 1.647, "bond_order": 0.77, "charge": -0.91, "hydrogen_bonds_accepted": 0, "angle_from_the_leaving_atom": 105}], "highest_filled_eV": -10.023, "lowest_empty_eV": 0.666}, "etchant_with_its_waters": {"molecules": "H₂O₂ + 3 H₂O", "highest_filled_eV": -10.452}}, "mechanism": "oxidation in several steps", "lowest_path_found": [{"point": "the reactants' complex", "molecules": "Si₂H₆O₄ + H₂O₂ + 3 H₂O", "free_energy_at_25_C_kJ_per_mol": {"ωB97M-V": 14.6, "PBE0-D3(BJ)": 7.8, "r²SCAN-D4": 3.9, "LC-ωPBE-D3(BJ)": 18.4, "CCSD(T)": 18.7, "ωB97M-V in C-PCM": 14.6}, "energy_without_thermal_terms_by_ωB97M-V_kJ_per_mol": -55.0, "centre": "Si2", "centre's_charge": 1.5, "centre's_neighbours": [{"atoms": "Si2–Si5", "group": "SiH₂(O), which leaves", "length_ang": 2.351, "bond_order": 0.87, "charge": 0.78}, {"atoms": "Si2–O1", "group": "OH", "length_ang": 1.652, "bond_order": 0.73, "charge": -0.91, "hydrogen_bonds_accepted": 0, "angle_from_the_leaving_atom": 112}, {"atoms": "Si2–O3", "group": "OH", "length_ang": 1.641, "bond_order": 0.76, "charge": -0.94, "hydrogen_bonds_accepted": 0, "angle_from_the_leaving_atom": 115}, {"atoms": "Si2–O4", "group": "OH", "length_ang": 1.652, "bond_order": 0.74, "charge": -0.9, "hydrogen_bonds_accepted": 1, "angle_from_the_leaving_atom": 106}], "imaginary_modes_counted_as_real_per_cm": ["26i"]}, {"point": "saddle 1", "what": "Between the two ends of its descents, Si2–O7 forms, H18 moves from O7 to O10 and H22 moves from O10 to O11.", "unstable_mode_per_cm": "308i", "that_mode_mostly_changes": ["O7–H18", "O10–H18"], "free_energy_at_25_C_kJ_per_mol": {"PBE0-D3(BJ)": 71.0, "r²SCAN-D4": 57.9, "LC-ωPBE-D3(BJ)": 78.2, "CCSD(T)": 87.0, "ωB97M-V in C-PCM": 78.1}, "energy_without_thermal_terms_by_ωB97M-V_kJ_per_mol": 12.4, "centre": "Si2", "centre's_charge": 1.48, "centre's_neighbours": [{"atoms": "Si2–Si5", "group": "SiH₂(O), which leaves", "length_ang": 2.355, "bond_order": 0.83, "charge": 0.74}, {"atoms": "Si2–O1", "group": "OH", "length_ang": 1.685, "bond_order": 0.69, "charge": -0.9, "hydrogen_bonds_accepted": 0, "angle_from_the_leaving_atom": 124}, {"atoms": "Si2–O3", "group": "OH", "length_ang": 1.695, "bond_order": 0.67, "charge": -0.89, "hydrogen_bonds_accepted": 1, "angle_from_the_leaving_atom": 120}, {"atoms": "Si2–O4", "group": "OH", "length_ang": 1.73, "bond_order": 0.63, "charge": -0.94, "hydrogen_bonds_accepted": 0, "angle_from_the_leaving_atom": 89}, {"atoms": "Si2–O7", "group": "O(O)", "length_ang": 1.935, "bond_order": 0.38, "charge": -0.48, "hydrogen_bonds_accepted": 1, "angle_from_the_leaving_atom": 83}], "other_changing_bonds": [{"atoms": "O7–H18", "length_ang": 1.297, "bond_order": 0.34}, {"atoms": "O10–H18", "length_ang": 1.137, "bond_order": 0.49}, {"atoms": "O10–H22", "length_ang": 1.042, "bond_order": 0.62}, {"atoms": "O11–H22", "length_ang": 1.498, "bond_order": 0.21}]}, {"point": "intermediate 1", "what": "an adduct", "molecules": "Si₂H₇O₆⁻ + H₃O⁺ + 2 H₂O", "free_energy_at_25_C_kJ_per_mol": {"ωB97M-V": 68.1, "PBE0-D3(BJ)": 61.9, "r²SCAN-D4": 49.3, "LC-ωPBE-D3(BJ)": 71.9, "CCSD(T)": 77.9, "ωB97M-V in C-PCM": 70.4}, "energy_without_thermal_terms_by_ωB97M-V_kJ_per_mol": 0.0, "centre": "Si2", "centre's_charge": 1.5, "centre's_neighbours": [{"atoms": "Si2–Si5", "group": "SiH₂(O), which leaves", "length_ang": 2.374, "bond_order": 0.81, "charge": 0.72}, {"atoms": "Si2–O1", "group": "OH", "length_ang": 1.7, "bond_order": 0.65, "charge": -0.88, "hydrogen_bonds_accepted": 1, "angle_from_the_leaving_atom": 123}, {"atoms": "Si2–O3", "group": "OH", "length_ang": 1.685, "bond_order": 0.7, "charge": -0.92, "hydrogen_bonds_accepted": 0, "angle_from_the_leaving_atom": 124}, {"atoms": "Si2–O4", "group": "OH", "length_ang": 1.783, "bond_order": 0.51, "charge": -0.86, "hydrogen_bonds_accepted": 1, "angle_from_the_leaving_atom": 91}, {"atoms": "Si2–O7", "group": "O(O)", "length_ang": 1.807, "bond_order": 0.53, "charge": -0.58, "hydrogen_bonds_accepted": 0, "angle_from_the_leaving_atom": 79}]}, {"point": "saddle 2", "what": "Between the two ends of its descents, H23 moves from O10 to O3.", "unstable_mode_per_cm": "572i", "that_mode_mostly_changes": ["O3–H23", "O10–H23"], "free_energy_at_25_C_kJ_per_mol": {"ωB97M-V": 60.6, "PBE0-D3(BJ)": 54.1, "r²SCAN-D4": 41.7, "LC-ωPBE-D3(BJ)": 62.8, "CCSD(T)": 70.1, "ωB97M-V in C-PCM": 61.6}, "energy_without_thermal_terms_by_ωB97M-V_kJ_per_mol": 0.5, "note": "By ωB97M-V, with the thermal terms, it lies under a neighbouring minimum, and so is no barrier from that side.", "centre": "Si2", "centre's_charge": 1.5, "centre's_neighbours": [{"atoms": "Si2–Si5", "group": "SiH₂(O), which leaves", "length_ang": 2.373, "bond_order": 0.81, "charge": 0.73}, {"atoms": "Si2–O1", "group": "OH", "length_ang": 1.694, "bond_order": 0.66, "charge": -0.88, "hydrogen_bonds_accepted": 1, "angle_from_the_leaving_atom": 122}, {"atoms": "Si2–O3", "group": "OH", "length_ang": 1.828, "bond_order": 0.46, "charge": -0.8, "hydrogen_bonds_accepted": 1, "angle_from_the_leaving_atom": 91}, {"atoms": "Si2–O4", "group": "OH", "length_ang": 1.68, "bond_order": 0.7, "charge": -0.92, "hydrogen_bonds_accepted": 0, "angle_from_the_leaving_atom": 124}, {"atoms": "Si2–O7", "group": "O(O)", "length_ang": 1.789, "bond_order": 0.55, "charge": -0.58, "hydrogen_bonds_accepted": 0, "angle_from_the_leaving_atom": 80}], "other_changing_bonds": [{"atoms": "O3–H23", "length_ang": 1.235, "bond_order": 0.4}, {"atoms": "O10–H23", "length_ang": 1.185, "bond_order": 0.44}]}, {"point": "intermediate 2", "what": "an adduct", "molecules": "Si₂H₈O₆ + 3 H₂O", "free_energy_at_25_C_kJ_per_mol": {"ωB97M-V": 50.7, "PBE0-D3(BJ)": 52.3, "r²SCAN-D4": 41.9, "LC-ωPBE-D3(BJ)": 58.0, "CCSD(T)": 57.1, "ωB97M-V in C-PCM": 50.6}, "energy_without_thermal_terms_by_ωB97M-V_kJ_per_mol": -16.5, "centre": "Si2", "centre's_charge": 1.46, "centre's_neighbours": [{"atoms": "Si2–Si5", "group": "SiH₂(O), which leaves", "length_ang": 2.363, "bond_order": 0.84, "charge": 0.77}, {"atoms": "Si2–O1", "group": "OH₂", "length_ang": 2.074, "bond_order": 0.28, "charge": -0.71, "hydrogen_bonds_accepted": 0, "angle_from_the_leaving_atom": 91}, {"atoms": "Si2–O3", "group": "OH", "length_ang": 1.667, "bond_order": 0.72, "charge": -0.91, "hydrogen_bonds_accepted": 0, "angle_from_the_leaving_atom": 123}, {"atoms": "Si2–O4", "group": "OH", "length_ang": 1.671, "bond_order": 0.7, "charge": -0.89, "hydrogen_bonds_accepted": 1, "angle_from_the_leaving_atom": 120}, {"atoms": "Si2–O7", "group": "O(O)", "length_ang": 1.751, "bond_order": 0.6, "charge": -0.58, "hydrogen_bonds_accepted": 0, "angle_from_the_leaving_atom": 85}]}, {"point": "saddle 3", "what": "Between the two ends of its descents, Si5–O7 forms, Si2–Si5 breaks, O7–O8 breaks, H12 moves from O1 to O9 and H21 moves from O9 to O8.", "unstable_mode_per_cm": "473i", "that_mode_mostly_changes": ["O7–O8", "Si5–O7"], "free_energy_at_25_C_kJ_per_mol": {"ωB97M-V": 96.5, "PBE0-D3(BJ)": 82.6, "r²SCAN-D4": 43.8, "LC-ωPBE-D3(BJ)": 120.6, "CCSD(T)": 90.0, "ωB97M-V in C-PCM": 95.9}, "energy_without_thermal_terms_by_ωB97M-V_kJ_per_mol": 30.7, "centre": "Si2", "centre's_charge": 1.58, "centre's_neighbours": [{"atoms": "Si2–Si5", "group": "SiH₂(O)(O), which leaves", "length_ang": 2.454, "bond_order": 0.61, "charge": 0.79}, {"atoms": "Si2–O1", "group": "OH", "length_ang": 1.65, "bond_order": 0.75, "charge": -0.94, "hydrogen_bonds_accepted": 0, "angle_from_the_leaving_atom": 122}, {"atoms": "Si2–O3", "group": "OH", "length_ang": 1.663, "bond_order": 0.72, "charge": -0.92, "hydrogen_bonds_accepted": 0, "angle_from_the_leaving_atom": 123}, {"atoms": "Si2–O4", "group": "OH₂", "length_ang": 1.868, "bond_order": 0.4, "charge": -0.71, "hydrogen_bonds_accepted": 0, "angle_from_the_leaving_atom": 94}, {"atoms": "Si2–O7", "group": "O(O)(Si)", "length_ang": 1.711, "bond_order": 0.65, "charge": -0.6, "hydrogen_bonds_accepted": 0, "angle_from_the_leaving_atom": 64}], "other_changing_bonds": [{"atoms": "Si5–O7", "length_ang": 2.295, "bond_order": 0.26}, {"atoms": "O7–O8", "length_ang": 1.669, "bond_order": 0.71}, {"atoms": "O9–H12", "length_ang": 1.772, "bond_order": 0.1}]}, {"point": "the products' complex", "molecules": "Si₂H₆O₅ + 4 H₂O", "free_energy_at_25_C_kJ_per_mol": {"ωB97M-V": -574.1, "PBE0-D3(BJ)": -554.3, "r²SCAN-D4": -572.3, "LC-ωPBE-D3(BJ)": -560.0, "CCSD(T)": -580.8, "ωB97M-V in C-PCM": -579.3}, "energy_without_thermal_terms_by_ωB97M-V_kJ_per_mol": -643.1, "centre": "Si2", "centre's_charge": 1.95, "centre's_neighbours": [{"atoms": "Si2–Si5", "group": "SiH₂(O)(O), which leaves", "length_ang": 3.15, "bond_order": 0, "charge": 1.4}, {"atoms": "Si2–O1", "group": "OH", "length_ang": 1.625, "bond_order": 0.78, "charge": -0.94, "hydrogen_bonds_accepted": 0}, {"atoms": "Si2–O3", "group": "OH", "length_ang": 1.638, "bond_order": 0.75, "charge": -0.91, "hydrogen_bonds_accepted": 0}, {"atoms": "Si2–O4", "group": "OH", "length_ang": 1.64, "bond_order": 0.73, "charge": -0.91, "hydrogen_bonds_accepted": 1}, {"atoms": "Si2–O7", "group": "O(Si)", "length_ang": 1.625, "bond_order": 0.72, "charge": -1.03, "hydrogen_bonds_accepted": 0}]}], "barrier": {"at_25_C_kJ_per_mol": {"ωB97M-V": 96.5, "CCSD(T)": 90.0, "ωB97M-V in C-PCM": 95.9}, "range_over_the_methods_kJ_per_mol": 62.7, "that_range_as_percent_of_ωB97M-V's_barrier": 65, "by_ωB97M-V_it_runs": "from the separate reactants to saddle 3", "its_parts_by_ωB97M-V_kJ_per_mol": {"energy_in_a_vacuum": -12.6, "the_continuum": 43.3, "zero_point_energy": 9.4, "thermal_enthalpy": -3.0, "minus_T_times_entropy": 59.4}, "the_same_rise_by_the_structures'_B3LYP-D4_kJ_per_mol": 80.4}, "rates": [{"celsius": 25, "barrier_by_ωB97M-V_kJ_per_mol": 96.5, "log10_of_the_rate_per_second_with_1_mol_per_L_of_etchant": {"ωB97M-V": -4.1, "PBE0-D3(BJ)": -1.7, "r²SCAN-D4": 2.6, "LC-ωPBE-D3(BJ)": -8.3, "CCSD(T)": -3.0, "ωB97M-V in C-PCM": -4.0}, "log10_of_the_dilute_rate_constant_from_the_separate_reactants_by_ωB97M-V_L_per_mol_s": -4.1}, {"celsius": 80, "barrier_by_ωB97M-V_kJ_per_mol": 107.7, "log10_of_the_rate_per_second_with_1_mol_per_L_of_etchant": {"ωB97M-V": -3.1, "PBE0-D3(BJ)": -1.0, "r²SCAN-D4": 2.5, "LC-ωPBE-D3(BJ)": -6.6, "CCSD(T)": -2.1, "ωB97M-V in C-PCM": -3.0}}], "another_path": {"mechanism": "oxidation in several steps", "points": ["the reactants' complex", "saddle 1", "intermediate 1", {"point": "saddle 4", "what": "Between the two ends of its descents, Si5–O7 forms, Si2–Si5 breaks, O7–O8 breaks and H13 moves from O3 to O8.", "unstable_mode_per_cm": "294i", "that_mode_mostly_changes": ["O7–O8", "Si5–O7"], "free_energy_at_25_C_kJ_per_mol": {"ωB97M-V": 97.0, "PBE0-D3(BJ)": 82.6, "LC-ωPBE-D3(BJ)": 114.9, "CCSD(T)": 100.1, "ωB97M-V in C-PCM": 99.9}, "energy_without_thermal_terms_by_ωB97M-V_kJ_per_mol": 26.4, "centre": "Si2", "centre's_charge": 1.6, "centre's_neighbours": [{"atoms": "Si2–Si5", "group": "SiH₂(O), which leaves", "length_ang": 2.474, "bond_order": 0.64, "charge": 0.7}, {"atoms": "Si2–O1", "group": "OH", "length_ang": 1.717, "bond_order": 0.6, "charge": -0.86, "hydrogen_bonds_accepted": 1, "angle_from_the_leaving_atom": 94}, {"atoms": "Si2–O3", "group": "OH", "length_ang": 1.705, "bond_order": 0.66, "charge": -0.95, "hydrogen_bonds_accepted": 0, "angle_from_the_leaving_atom": 165}, {"atoms": "Si2–O4", "group": "OH", "length_ang": 1.705, "bond_order": 0.63, "charge": -0.89, "hydrogen_bonds_accepted": 1, "angle_from_the_leaving_atom": 92}, {"atoms": "Si2–O7", "group": "O(O)", "length_ang": 1.713, "bond_order": 0.66, "charge": -0.57, "hydrogen_bonds_accepted": 0, "angle_from_the_leaving_atom": 69}], "other_changing_bonds": [{"atoms": "Si5–O7", "length_ang": 2.457, "bond_order": 0.18}, {"atoms": "O7–O8", "length_ang": 1.585, "bond_order": 0.82}]}, "the products' complex"], "barrier_at_25_C_kJ_per_mol": {"ωB97M-V": 97.0, "PBE0-D3(BJ)": 82.6, "r²SCAN-D4": 57.9, "LC-ωPBE-D3(BJ)": 114.9, "CCSD(T)": 100.1, "ωB97M-V in C-PCM": 99.9}}, "net_reaction": {"about": "That bond's reaction with the neutral reagent, between separate molecules in the continuum with no explicit water, each at 1 mol/L but for water, which is pure. The path's own products may differ from these, as by taking up water. Against eight measured equilibria, ωB97M-V's net reactions are 28 kJ/mol (109%) too favourable for the four in which HF replaces a borate's OH, and 6 (47%) off on average for the rest.", "smiles": "OO + O[SiH2][Si](O)(O)O >> O + O[SiH2]O[Si](O)(O)O", "free_energy_at_25_C_kJ_per_mol": {"ωB97M-V": -582.5, "PBE0-D3(BJ)": -557.0, "r²SCAN-D4": -573.9, "LC-ωPBE-D3(BJ)": -570.2, "CCSD(T)": -593.4, "ωB97M-V in C-PCM": -584.8}, "energy_without_thermal_terms_by_ωB97M-V_kJ_per_mol": -600.9}, "other_saddles_or_held_points": {"about": "These are the structures' own B3LYP-D4 energies, with no thermal terms, above the reactants' complex. None is on the paths above.", "list": [{"between": ["the reactants' complex", "an intermediate with the bond whole"], "is_a_saddle": true, "energy_kJ_per_mol": 87.7, "changing_bonds_ang": ["Si–O 2.00", "O–H 1.55", "O–H 1.02", "O–H 1.26", "O–H 1.17"]}, {"between": ["the products' complex", "an intermediate with the bond whole"], "is_a_saddle": true, "energy_kJ_per_mol": 92.3, "changing_bonds_ang": ["Si–Si 2.41", "Si–O 2.53", "O–O 1.60", "O–H 1.56", "O–H 1.03"]}]}, "starts_in_the_search": 7878, "series": ["Si(OH)₃ bound to a substituted Si, in which what changes is the group that leaves", "Si(OH)₃–SiH₂OH with each etchant"], "structures_ang": {"the separate cluster": ["O -0.403 1.040 -2.103", "Si -0.522 1.294 -0.459", "Si 0.334 -0.631 0.563", "O 1.920 -0.912 0.215", "O 0.405 -0.505 2.205", "O -0.640 -1.862 0.066", "H -0.718 1.735 -2.702", "H -1.938 1.532 -0.065", "H 0.263 2.492 -0.055", "H 2.176 -1.027 -0.712", "H -0.420 -0.385 2.699", "H -0.454 -2.773 0.347"], "the reactants' complex": ["O 0.255 -2.442 -2.309", "Si -0.024 -1.610 -0.909", "O -1.396 -0.786 -1.273", "O 1.203 -0.567 -0.540", "Si -0.217 -3.060 0.932", "O -0.358 -2.236 2.367", "O 1.030 0.948 1.711", "O -0.212 0.490 2.276", "O 0.336 3.014 -0.067", "O -1.829 1.389 0.316", "O 1.572 1.582 -2.066", "H 0.998 -3.065 -2.332", "H -1.618 0.003 -0.720", "H 1.376 0.196 -1.170", "H -1.411 -3.934 0.769", "H 0.970 -3.958 1.000", "H -0.288 -1.251 2.354", "H 1.171 0.328 0.943", "H -0.900 0.834 1.637", "H 0.464 3.946 0.165", "H 0.696 2.491 0.684", "H -1.254 2.148 0.060", "H -2.710 1.754 0.491", "H 1.017 1.561 -2.861", "H 1.131 2.224 -1.460"], "saddle 1": ["O 0.451 2.873 -0.972", "Si -0.041 1.274 -0.767", "O 1.030 0.145 -1.439", "O -1.245 1.228 -2.009", "Si -1.665 0.590 0.794", "O -2.661 -0.593 0.113", "O 1.103 1.344 0.792", "O 2.383 2.023 0.613", "O -1.388 -3.070 0.158", "O 1.775 -0.702 1.927", "O 1.215 -2.223 -0.009", "H 0.063 3.337 -1.727", "H 0.780 -0.127 -2.336", "H -0.989 1.481 -2.909", "H -1.167 -0.064 2.029", "H -2.506 1.748 1.217", "H -2.939 -0.429 -0.802", "H 1.470 0.267 1.415", "H 2.096 2.758 0.028", "H -1.607 -3.494 1.002", "H -1.912 -2.236 0.150", "H 1.582 -1.428 1.206", "H 2.735 -0.686 2.078", "H 0.286 -2.562 0.074", "H 1.152 -1.456 -0.625"], "intermediate 1": ["O -1.501 -0.805 1.138", "Si -1.070 0.780 0.697", "O -1.470 1.922 1.870", "O 0.562 0.595 1.389", "Si -0.165 1.333 -1.426", "O 1.508 1.607 -1.410", "O -2.574 1.018 -0.276", "O -3.821 0.574 0.378", "O 2.037 -1.318 0.715", "O 0.038 -2.909 0.426", "O 3.072 -0.616 -1.545", "H -2.441 -0.980 0.965", "H -2.348 2.312 1.755", "H 0.576 0.602 2.360", "H -0.800 2.532 -2.044", "H -0.305 0.226 -2.411", "H 1.855 2.069 -0.631", "H 4.014 -0.390 -1.503", "H -4.284 0.153 -0.366", "H 1.339 -2.044 0.538", "H 1.455 -0.482 0.996", "H 2.494 -1.090 -0.170", "H -0.156 -3.149 -0.493", "H 2.592 0.248 -1.608", "H -0.607 -2.187 0.654"], "saddle 2": ["O -0.768 -0.353 1.743", "Si -1.353 0.361 0.322", "O -0.875 -1.115 -0.643", "O -2.957 -0.005 -0.014", "Si 0.015 1.751 -1.029", "O 0.686 0.965 -2.368", "O -1.674 1.949 1.080", "O -2.505 1.917 2.294", "O 1.506 -1.816 2.065", "O 1.311 -2.147 -0.541", "O 2.893 -0.607 -1.997", "H -0.886 0.200 2.530", "H -1.520 -1.840 -0.596", "H -3.595 0.628 0.345", "H 1.214 2.255 -0.308", "H -0.723 2.944 -1.534", "H 0.104 0.355 -2.847", "H 2.188 0.059 -2.183", "H -3.300 2.399 2.004", "H 0.693 -1.250 2.025", "H 2.213 -1.227 2.370", "H 1.548 -2.073 0.432", "H 0.248 -1.628 -0.610", "H 3.566 -0.132 -1.485", "H 1.973 -1.593 -1.055"], "intermediate 2": ["O 1.168 -1.620 -0.694", "Si -0.578 -0.511 -0.844", "O -0.674 -1.322 -2.298", "O 0.467 0.793 -0.815", "Si -1.384 -1.407 1.188", "O -0.317 -2.373 2.027", "O -2.111 0.333 -0.909", "O -2.375 1.065 -2.150", "O 2.238 -1.391 1.730", "O -0.885 3.187 -1.238", "O 2.118 1.258 1.358", "H 1.052 -2.558 -0.920", "H -1.474 -1.112 -2.803", "H 0.029 1.669 -0.909", "H -1.835 -0.286 2.063", "H -2.567 -2.271 0.934", "H 0.619 -2.076 2.073", "H 2.304 -0.397 1.740", "H -1.979 1.945 -1.942", "H 3.109 -1.741 1.971", "H 1.670 -1.596 0.169", "H -1.216 3.701 -0.485", "H -0.484 3.836 -1.838", "H 1.522 1.139 0.579", "H 1.584 1.734 2.013"], "saddle 3": ["O -1.912 -0.690 -0.284", "Si -0.754 0.345 0.272", "O -1.212 1.309 1.547", "O -0.223 -0.954 1.506", "Si 1.455 0.516 -0.786", "O 2.480 -0.637 -0.088", "O -0.612 1.495 -0.986", "O -1.908 2.444 -1.439", "O -3.133 0.303 -2.543", "O 0.942 -2.969 0.336", "O 2.034 -0.259 2.709", "H -2.353 -0.424 -1.128", "H -1.390 2.229 1.300", "H 0.538 -0.673 2.096", "H 2.096 1.843 -0.593", "H 1.483 0.141 -2.218", "H 2.583 -0.546 0.882", "H 2.378 -0.862 3.387", "H -1.412 3.068 -1.996", "H -2.712 0.038 -3.375", "H -2.728 1.177 -2.313", "H 0.091 -1.816 1.075", "H 0.519 -3.341 -0.455", "H 2.108 0.631 3.092", "H 1.643 -2.368 0.001"], "the products' complex": ["O 1.977 -0.705 -0.423", "Si 1.024 0.106 -1.460", "O 1.715 -0.143 -2.924", "O -0.527 -0.423 -1.390", "Si 0.943 2.945 -0.098", "O 1.140 2.421 1.439", "O 0.964 1.704 -1.177", "O -0.636 0.638 2.297", "O -2.346 0.980 0.158", "O 0.559 -1.795 1.600", "O -1.029 -2.894 -0.380", "H 1.556 -1.101 0.383", "H 1.427 0.400 -3.672", "H -0.709 -1.358 -1.122", "H 2.080 3.843 -0.389", "H -0.350 3.645 -0.275", "H 0.479 1.761 1.806", "H -0.683 -3.670 -0.849", "H -0.235 -0.243 2.123", "H -1.335 0.733 1.606", "H -3.181 0.489 0.167", "H -0.045 -2.331 1.036", "H 0.947 -2.409 2.243", "H -1.969 -3.085 -0.229", "H -1.767 0.491 -0.471"], "saddle 4": ["O -1.393 -0.860 -0.278", "Si -1.272 0.493 0.773", "O -2.592 0.077 1.767", "O -0.082 0.200 1.958", "Si 0.348 1.692 -0.662", "O 1.770 0.810 -0.989", "O -1.903 2.004 0.272", "O -3.355 2.452 0.724", "O 2.068 -1.143 1.052", "O 0.648 -2.336 -0.753", "O 1.597 -1.170 -2.819", "H -2.148 -1.438 -0.073", "H -3.298 0.744 1.702", "H -0.437 -0.139 2.797", "H 0.803 2.988 -0.069", "H -0.121 2.011 -2.041", "H 2.097 0.237 -0.266", "H 2.469 -1.472 -3.117", "H -3.114 3.196 1.304", "H 2.690 -1.526 1.689", "H 1.346 -0.698 1.570", "H 1.281 -2.018 -0.024", "H -0.206 -1.782 -0.593", "H 1.759 -0.345 -2.290", "H 1.045 -1.976 -1.635"]}, "run_times": ["search by a learned potential (OrbMol-v2) plus a model of solvation (25 atoms): 663 s on 32 vCPUs (AMD EPYC).", "convergence of saddles, with the descents to their ends, by B3LYP-D4 in C-PCM water, in PySCF, 6 runs (25 atoms): 341 to 1,089 s each on 8 vCPUs (AMD EPYC, Intel Xeon).", "relaxation of the lowest candidates by B3LYP-D4 in C-PCM water, in PySCF, 4 runs (25 atoms): 387 to 569 s each on 8 vCPUs (AMD EPYC, Intel Xeon).", "vibrations by B3LYP-D4 in C-PCM water, in PySCF, 9 runs (13 to 25 atoms): 92 to 907 s each on 16 vCPUs (AMD EPYC, Intel Xeon).", "def2-TZVPD single points in PySCF, in four functionals in SMD water, and in ωB97M-V also in C-PCM and a vacuum, 15 runs (3 to 25 atoms): 18 to 1,157 s each on 4 vCPUs (AMD EPYC, Intel Xeon).", "search by a learned potential (OrbMol-v2) plus a model of solvation, 3 runs (12 to 13 atoms): 32 to 121 s each on 16 vCPUs (AMD EPYC, Intel Xeon).", "relaxation of the lowest candidates by B3LYP-D4 in C-PCM water, in PySCF, 5 runs (3 to 13 atoms): 17 to 208 s each on 4 vCPUs (AMD EPYC).", "vibrations by B3LYP-D4 in C-PCM water, in PySCF, 4 runs (3 to 13 atoms): 7 to 258 s each on 4 vCPUs (AMD EPYC, Intel Xeon).", "search by a learned potential (OrbMol-v2) plus a model of solvation, 2 runs (3 to 4 atoms): 10 to 60 s each on 4 vCPUs (AMD EPYC)."]}